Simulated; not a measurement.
{"formula": "Sc3MgIr2", "space_group": "P4/mmm", "property": "relaxed structure and formation energy", "method": {"name": "r²SCAN", "program": "our DFT code", "known_error": "On alloys and other crystals with few anions or none in our tests, it missed measured formation enthalpies by 0.05 eV per atom and volumes by 1.5% on average. Its competing phases and elements may have used any of our builds. Put on one zero, their energies agreed within 0.13 meV per atom in nine of ten, but about one magnetic run in fifty ended in another state."}, "notes": ["A learned potential took the relaxation's first steps, and DFT finished it. No distortion of lower symmetry was looked for, except any that an order of spins or orbitals brings, so the crystal may be unstable against one.", "The values with spin–orbit coupling rest on a further run, with no atom moved. All the others leave it out. In our tests on six compounds, our DFT code and VASP differed by 0.01 eV per atom on average in the coupling's effect on the formation energy.", "The hull is built from a list of measured and predicted phases of these elements, in the same method. Most of those were relaxed by a learned potential and then loosely by DFT, which in a few left the potential's cell as it was.", "In our tests the cohesive energies of 22 transition metals missed by 0.4 eV per atom on average, and a compound carries its elements' errors in proportion.", "The states at the Fermi level are averaged over about 0.1 eV.", "A label such as Sc1 counts that element's sites, in the structure's order.", "The formation energy is relative to hcp Sc (ferromagnetic in r²SCAN, unlike the real metal; the moments lower that metal by about 40 meV per Sc atom), hcp Mg and fcc Ir.", "Our list of phases has no other structure of this formula, so none was compared."], "structure": {"cell": {"a": 3.128, "c": 11.889}, "sites": [["Sc", "1a", 0, 0, 0], ["Sc", "2g", 0, 0, 0.2809], ["Mg", "1d", 0.5, 0.5, 0.5], ["Ir", "2h", 0.5, 0.5, 0.1448]], "relaxed_in": "r²SCAN", "before_relaxation": {"source": "a calculated one, made by putting other elements into a structure from the Materials Project or the Crystallography Open Database and relaxing it with the learned potential PET-OMat", "space_group": "P4/mmm", "cell": {"a": 3.173, "c": 11.603}, "sites": [["Sc", "1a", 0, 0, 0], ["Sc", "2g", 0, 0, 0.286], ["Mg", "1d", 0.5, 0.5, 0.5], ["Ir", "2h", 0.5, 0.5, 0.1478]]}}, "values": {"formation_energy_eV_per_atom": -0.789, "energy_above_hull_meV_per_atom": 31, "cohesive_energy_eV_per_atom": 5.46, "band_gap_eV": 0.0, "states_at_fermi_level_per_eV_per_atom": 0.37, "unenhanced_sommerfeld_coefficient_mJ_per_K2_per_mol_of_atoms": 0.86, "density_g_per_cm3": 7.76, "volume_Å3_per_atom": 19.39, "magnetic_order": "none", "formation_energy_with_spin_orbit_eV_per_atom": -0.777, "band_gap_with_spin_orbit_eV": 0.0, "states_at_fermi_level_with_spin_orbit_per_eV_per_atom": 0.38, "dimensions_of_bonding": 3, "is_polar": false, "nearest_neighbours_Å": {"Sc–Ir": 2.74, "Mg–Mg": 3.13}, "neighbours": {"Sc1": "8 Ir at 2.80 Å and 6 Sc (4 at 3.13 and 2 at 3.34 Å)", "Sc2": "4 Ir at 2.74 Å, 5 Sc (4 at 3.13 and 1 at 3.34 Å) and 4 Mg at 3.42 Å", "Mg": "4 Mg at 3.13 Å and 8 Sc at 3.42 Å [cuboctahedron]", "Ir": "8 Sc (4 at 2.74 and 4 at 2.80 Å) and 4 Ir at 3.13 Å"}, "lowest_mixture_of_other_formulas": [{"formula": "Sc4MgIr3", "space_group": "R-3m", "share_of_atoms": 0.784, "formation_energy_eV_per_atom": -0.906, "structure_is_by_analogy": true}, {"formula": "Sc11Ir4", "space_group": "Fm-3m", "share_of_atoms": 0.147, "formation_energy_eV_per_atom": -0.746, "structure_is_from": "the Materials Project"}, {"formula": "Mg", "share_of_atoms": 0.069}], "energy_above_that_mixture_meV_per_atom": 31}, "notes_on_the_results": {"notes": ["No lower state came from starting with parallel or opposed spins."]}, "run_times": {"relaxation_and_ground_state": ["The learned potential PET-MAD, first guess at the structure, which DFT may not use (6 atoms): 15 s on 4 vCPUs (Intel Xeon).", "Our DFT code, r²SCAN single point, 12 runs: from 5 s (6 atoms, 256 k-points, light settings) to 25 s (12 atoms, 128 k-points, spin-polarised, light settings) on 4 vCPUs, summing to 2.8 min.", "Our DFT code, r²SCAN relaxation, 2 runs (6 atoms): 12 s (324 k-points, 7 steps) and 16 s (726 k-points, 4 steps) on 4 vCPUs (Intel Xeon 6975P-C).", "Our DFT code, r²SCAN single point with band energies (6 atoms, 392 k-points, bands at 198 k-points): 3 s on one H100 GPU.", "Our DFT code, r²SCAN single point with density of states (6 atoms, 243 k-points, 1,944-point k-mesh for the density of states): 8 s on 4 vCPUs (Intel Xeon 6975P-C).", "Our DFT code, r²SCAN+SOC single point with density of states (6 atoms, 243 k-points, 1,944-point k-mesh for the density of states): 31 s on 4 vCPUs (Intel Xeon 6975P-C).", "Together these used 17 vCPU-minutes and 3 s of an H100."]}}